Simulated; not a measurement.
{"formula": "Na2ClF6", "space_group": "P2_1/c", "property": "relaxed structure and formation energy", "method": {"name": "r²SCAN", "program": "dft", "known_error": "On oxides and halides in our tests, it missed measured formation enthalpies by 0.07 eV per atom and volumes by 1% on average. Its competing phases and elements may have used any of our builds. Put on one zero, their energies agreed within 0.13 meV per atom in nine of ten, but about one magnetic run in fifty ended in another state."}, "notes": ["A learned potential took the relaxation's first steps, and DFT finished it. No distortion of lower symmetry was looked for, except any that an order of spins or orbitals brings, so the crystal may be unstable against one.", "The hull is built from a list of measured and predicted phases of these elements, in the same method. Most of those were relaxed by a learned potential and then loosely by DFT, which in a few left the potential's cell as it was.", "A label such as F1 counts that element's sites, in the structure's order.", "The formation energy is relative to bcc Na, Cl₂ molecules and F₂ molecules.", "Our list of phases has no other structure of this formula, so none was compared.", "Its gap is called direct or indirect in the zone of the magnetic cell, which is twice as large as the crystal's primitive cell and folds its bands.", "r²SCAN can choose the wrong magnetic order, or give one to a crystal that really has none."], "caution": "Some of these results are doubtful; see the notes after them.", "structure": {"cell": {"a": 5.902, "b": 5.573, "c": 8.476, "beta": 117.28}, "sites": [["Na", "4e", 0.3433, 0.1076, 0.7928], ["Cl", "2a", 0, 0, 0], ["F", "4e", 0.0519, 0.0547, 0.2217], ["F", "4e", 0.1947, 0.7373, 0.0709], ["F", "4e", 0.3839, 0.1964, 0.0718]], "relaxed_in": "r²SCAN", "before_relaxation": {"source": "a calculated one from the Alexandria database", "space_group": "P2_1/c", "cell": {"a": 5.998, "b": 5.731, "c": 8.654, "beta": 117.57}, "sites": [["Na", "4e", 0.3451, 0.1138, 0.7958], ["Cl", "2a", 0, 0, 0], ["F", "4e", 0.0519, 0.0488, 0.2203], ["F", "4e", 0.188, 0.7382, 0.0673], ["F", "4e", 0.3851, 0.1918, 0.0756]]}}, "values": {"formation_energy_eV_per_atom": -1.601, "energy_above_hull_meV_per_atom": 100, "cohesive_energy_eV_per_atom": 2.57, "band_gap_eV": 1.22, "gap_is_direct": false, "least_direct_gap_eV": 1.25, "density_g_per_cm3": 2.62, "volume_Å3_per_atom": 13.76, "magnetic_order": "antiferromagnetic", "kind_of_order_is_decided_in_this_method": false, "net_moment_μB_per_formula_unit": 0.0, "dimensions_of_bonding": 3, "is_polar": false, "nearest_neighbours_Å": {"Cl–F": 1.79, "Na–F": 2.26}, "neighbours": {"Na": "7 F at 2.26 to 2.57 Å", "Cl": "6 F (4 at 1.79 and 2 at 2.33 Å)", "F1": "1 Cl at 1.79 Å and 2 Na at 2.43 and 2.45 Å", "F2": "1 Cl at 1.79 Å and 2 Na at 2.55 and 2.57 Å", "F3": "3 Na (1 at 2.26, 1 at 2.27 and 1 at 2.32 Å) and 1 Cl at 2.33 Å"}, "shortest_distances_of_other_pairs_Å": {"Na–Na": 3.35}, "lowest_mixture_of_other_formulas": [{"formula": "ClF5", "space_group": "Cmc2_1", "share_of_atoms": 0.333, "formation_energy_eV_per_atom": -0.665, "structure_is_from": "the Materials Project"}, {"formula": "NaF", "space_group": "Fm-3m", "share_of_atoms": 0.333, "formation_energy_eV_per_atom": -2.951, "structure_is_from": "the Materials Project"}, {"formula": "NaClF4", "space_group": "I4/mcm", "share_of_atoms": 0.333, "formation_energy_eV_per_atom": -1.485, "structure_is_by_analogy": true}], "energy_above_that_mixture_meV_per_atom": 100}, "notes_on_the_results": {"notes": ["Through its 7 F, Na shares edges with 3 Na and 3 Cl, and corners with 4 Na and 1 Cl. Through its 6 F, Cl shares edges with 6 Na, and corners with 2 Na.", "The magnetic order is undecided, since the lowest states are too close to rank with confidence.", "The gap depends on the order: in r²SCAN and on the same k-points, another state, with a net moment of 1.0 μB per formula unit, has a gap that is 0.16 eV narrower.", "Where a spin is spread over several atoms, as here, the gap in r²SCAN was typically about half of HSE06's in our tests."]}, "run_times": {"relaxation_and_ground_state": ["The learned potential PET-MAD, first guess at the structure, which DFT may not use (18 atoms): 14 s on 4 vCPUs (AMD EPYC).", "r²SCAN single point, 22 runs: from 9 s to 25 s (both of those: 18 atoms, 24 k-points, spin-polarised, light settings) on 4 vCPUs (Intel Xeon), summing to 5.8 min.", "r²SCAN single point, 3 runs (spin-polarised): from 13 s (36 atoms, 80 k-points) to 15 s (18 atoms, 160 k-points) on 16 vCPUs, summing to 43 s.", "r²SCAN relaxation (18 atoms, 36 k-points, spin-polarised, 6 steps): 32 s on 16 vCPUs (Intel Xeon).", "r²SCAN single point with band energies, 2 runs (36 atoms, 80 k-points, spin-polarised): 51 s (bands at 73 k-points) and 52 s (bands at 71 k-points) on 16 vCPUs (Intel Xeon).", "Together these used 71 vCPU-minutes."]}}